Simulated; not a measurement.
{"formula": "CrFe2Rh3", "space_group": "Cmmm", "property": "magnetocrystalline anisotropy and orbital moments", "method": {"name": "r²SCAN with spin–orbit coupling, in the projected form, by second variation, summed by tetrahedra", "program": "dft", "known_error": "On 20 ferromagnetic metals in our tests, given their measured structures and orders, it had the measured easy direction for 16 and the anisotropy constant within a factor of two for 10, but another order can reverse its sign. r²SCAN has no unique form for spins that can tilt. On 60 random magnets with small cells, in the DFT code but with smearing, older PAW data and coarser k-meshes, the spin–orbit part in its multicollinear form, which we trust less, differed from the projected form's by a median of 21%, and had the other sign for 6. In the projected form, second variation came within 10% of self-consistent runs for 56 of the 58 of those that had both."}, "notes": ["These values belong to the calculated collinear order, which may well not be the real one, and another order would have others.", "The anisotropy field is 2K/M, the magnetic hardness is √(K/μ₀M²), and the bound on the energy product is for a coercivity as large as that field.", "The anisotropy is for 0 K, and includes the dipolar energy. We haven't tested the orbital moments against measurements.", "The remaining notes are on the crystal's structure and ground state.", "r²SCAN puts the magnetic metals Cr, Fe and Co too low in energy beside many of their compounds, so one that has been made can seem unstable, most of all where that element is among its competing phases.", "r²SCAN can give a metal moments that are too large, or that the real one lacks, and can choose the wrong order."], "caution": "The crystal's structure or ground state is in some doubt; see the notes after the results.", "structure": {"cell": {"a": 4.238, "b": 12.732, "c": 6.054}, "sites": [["Cr", "4i", 0, 0.3315, 0], ["Fe", "2a", 0, 0, 0], ["Fe", "2d", 0, 0, 0.5], ["Fe", "4j", 0, 0.3332, 0.5], ["Rh", "4l", 0, 0.5, 0.2553], ["Rh", "8n", 0, 0.1642, 0.2606]], "relaxed_in": "r²SCAN", "starting_structure": "a calculated one from the Alexandria database"}, "values": {"anisotropy_constant_MJ_per_m3": 0.3, "anisotropy_energy_meV_per_magnetic_atom": 0.05, "easy_axis": "c", "hard_axis": "b", "direction_is_clear_of_the_k_point_error": true, "anisotropy_field_T": 0.57, "magnetic_hardness_parameter": 0.47, "bound_on_the_energy_product_kJ_per_m3": 330, "spin_magnetisation_T": 1.3, "orbital_moments_μB": {"spins along c": {"Cr": 0.006, "Fe1": 0.05, "Fe2": 0.061, "Fe3": 0.065, "Rh1": 0.056, "Rh2": 0.054}, "spins along a": {"Cr": 0.014, "Fe1": 0.063, "Fe2": 0.061, "Fe3": 0.057, "Rh1": 0.056, "Rh2": 0.056}}}, "ground_state": {"method": "r²SCAN", "program": "dft", "energy_above_hull_meV_per_atom": 45, "magnetic_order": "ferrimagnetic"}, "notes_on_the_results": {"notes": ["In the calculated order, spins are opposed in all of the Cr–Cr pairs at 2.97 Å and in none of the Fe3–Fe3 pairs at 3.00 Å. An element's sites are numbered as they come in the structure. The real crystal's pattern can be another.", "Spin–orbit coupling is added to the collinear state by second variation. In r²SCAN the spin moments within atomic spheres are Cr 3.03 and −3.18; Fe1 3.45; Fe2 3.45; Fe3 3.44 and 3.41; Rh1 0.91; Rh2 0.84 μB. The magnetic atoms are taken to be those of Cr, Fe1, Fe2 and Fe3.", "The easiest direction is c. Spins along a cost 0.050 meV per magnetic atom more, and along b, the hardest, 0.059. The barrier between the first two is K = 0.296 MJ/m³, to within about 0.028 from the k-points and how they are summed.", "In meV per magnetic atom, the energy along a less that along c is made of +0.052 from spin–orbit coupling in second variation with smearing, +0.010 from removing the smearing and −0.011 from the dipolar fields between the atoms (without a sample's shape). Half the change in each element's spin–orbit energy is Cr +0.036, Fe +0.013, Rh +0.004. That splits what two elements cause together equally between them, and would add up to the first part if second order were exact.", "Orbital moments are means over a site's atoms, projected on orthogonalised (Löwdin) atomic orbitals, in second variation, and positive where parallel to the atom's spin.", "The dipolar part is summed over the spin density of the run without spin–orbit coupling. It leaves out each atom's field on itself, taking an atom to be all the points that lie nearest to it.", "In its projected form, r²SCAN sees the spin density only along the direction that is being tested, so a tilt of the spins away from that direction has no exchange field.", "The finest k-mesh has 8,100 points. The directions' energies are summed on it by tetrahedra, which have no smearing but converge more slowly with the k-mesh. The density, the spin and orbital moments and the elements' shares have a Gaussian smearing of 0.1 eV. The PAW data and the cutoff, of 561 eV, are the defaults of the DFT code.", "The remaining notes are on the crystal's structure and ground state.", "The crystal's relaxation moved far from the starting structure.", "In its magnetic order, a distortion shifts atoms by up to 0.04 Å, which is averaged out in the structure that is given.", "The ground state leaves out spin–orbit coupling, which is strong on Rh, and can change or remove the moments, and with them the order and any gap."]}, "run_times": {"this_property": ["r²SCAN single point (12 atoms, 300 k-points, spin-polarised): 69 s on 8 vCPUs (Intel Xeon).", "NumPy and SciPy, dipolar sum over the spin density: 6 s on 8 vCPUs (Intel Xeon).", "r²SCAN single point with force-theorem magnetic anisotropy, continued from the converged state, 2 runs (12 atoms, 300 k-points, spin-polarised): 13 min (2,400-point k-mesh for the non-self-consistent bands) and 29 min (8,100-point k-mesh for the non-self-consistent bands) on 8 vCPUs (Intel Xeon).", "Together these used 5.6 vCPU-hours."]}}